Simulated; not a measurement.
{"formula": "BaCaCuGeSi2", "space_group": "Fmmm", "property": "orbital make-up of the electronic states", "method": {"name": "r²SCAN, with Löwdin's projections of the states", "program": "our DFT code", "known_error": "In our tests on 61 crystals, our DFT code and VASP agreed within 0.05 eV on a centre and 1 point on a share nine times in ten, but another choice of orbitals often changes a share by 10 to 60% of itself, and typically moves a centre by 0.1 eV, or by 0.3 for an early metal's d and 0.7 for a metal's p."}, "notes": ["Our DFT code projects the states on free atoms' orbitals, made orthogonal by Löwdin's method, and our own script averages over energy, so counts and shares are approximate.", "A shell's centre is the mean energy of the middle 80% of its filled states, over all its element's atoms, and its marks are the means around their 10% and 90% points. Its count includes its share of the bonds, so a formally empty shell has one too.", "Energies are from the Fermi level, and states are counted down to −12 eV, or −17 for Ba 5p, Ge 4s, Ge 4p and Si 3p. A shell may have gaps between its marks, so its centre is a mean and needn't be a level. Weight in a distant band can pull a mark far out, and the centre too.", "Densities of states are of both spins, and are converged to about 5%, except beside narrow peaks and in dips. Those at the Fermi level are averaged over about 0.1 eV, so beside a steep edge they take in its tail.", "The rest of the states lies in shells that aren't named, such as most elements' outer s, or in no orbital, as between the atoms. Most metals' empty p shells aren't projected on, so their neighbours' counts and shares take in part of that weight.", "The empty d shells of Ba and Ca are projected on for the shares, and not for the counts.", "The d shells of Ba and Ca are wide enough to take in part of the neighbours' states, so their weight at the Fermi level can be too high.", "These states are calculated without spin–orbit coupling, which would split Ba 5p."], "values": {"filled_shells": {"Ba 5p": {"electrons_per_atom": 6.0, "centre_eV": -13.53, "lower_mark_eV": -13.8, "upper_mark_eV": -12.3}, "Cu 3d": {"electrons_per_atom": 9.8, "centre_eV": -3.36, "lower_mark_eV": -4.0, "upper_mark_eV": -2.5}, "Ge 4s": {"electrons_per_atom": 1.5, "centre_eV": -8.69, "lower_mark_eV": -11.0, "upper_mark_eV": -4.1}, "Ge 4p": {"electrons_per_atom": 3.6, "centre_eV": -2.66, "lower_mark_eV": -7.1, "upper_mark_eV": -0.7}, "Si 3p": {"electrons_per_atom": 3.4, "centre_eV": -2.99, "lower_mark_eV": -7.2, "upper_mark_eV": -0.8}}, "states_at_the_fermi_level_per_eV_per_atom": 0.16, "mean_states_per_eV_per_atom_in_ranges_from_the_fermi_level": {"−1.5 to 0 eV": 0.37, "−0.3 to 0 eV": 0.14, "0 to 0.3 eV": 0.24, "0 to 1.5 eV": 0.34}, "shares_at_the_fermi_level_percent": {"Si 3p": 31, "Ba 5d": 26, "Ca 3d": 15, "Ge 4p": 13, "Cu 3d": 3, "Ge 4s": 1, "the rest": 11}, "states_at_the_fermi_level_per_eV_per_atom_of_its_element": {"Ba 5d": 0.26, "Ca 3d": 0.15, "Cu 3d": 0.029, "Ge 4s": 0.009, "Ge 4p": 0.13, "Si 3p": 0.15}}, "structure": {"cell": {"a": 8.249, "b": 9.362, "c": 14.516}, "sites": [["Ba", "8f", 0.25, 0.25, 0.25], ["Ca", "8h", 0, 0.2417, 0], ["Cu", "8i", 0, 0, 0.3405], ["Ge", "8i", 0, 0, 0.1623], ["Si", "16n", 0.2414, 0, 0.4201]], "relaxed_in": "r²SCAN", "starting_structure": "a calculated one from the Open Quantum Materials Database"}, "ground_state": {"method": "r²SCAN", "program": "our DFT code", "energy_above_hull_meV_per_atom": 52, "magnetic_order": "none"}, "notes_on_the_results": {"notes": ["Within 1.5 eV of the Fermi level the density of states, per eV and atom and averaged over about 0.1 eV, is highest (0.69) at −0.80 eV. It stays above half of that from −1.08 to −0.38 eV. Within 1.5 eV of the Fermi level it is lowest (0.13) at −0.10 eV."]}, "run_times": {"this_property": ["Our DFT code, r²SCAN single point with density of states, 2 runs (12 atoms, 6×6×6 k-mesh, 12×12×12 k-mesh for the density of states): 41 to 47 s each on 16 vCPUs (AMD EPYC).", "Of these, the runs added for the analysis of the shells (methods run: r²SCAN) used 11 vCPU-minutes.", "Of these, the runs added for the analysis of the Fermi level (methods run: r²SCAN) used 13 vCPU-minutes.", "A calculation may also rest on runs that weren't added for it."]}}